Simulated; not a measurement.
{"formula": "NaCa3Sb2H", "space_group": "Immm", "property": "spin–orbit splittings at the band edges", "method": {"name": "r²SCAN with spin–orbit coupling", "program": "dft", "known_error": "In our tests on 11 semiconductors with no atom heavier than tellurium, r²SCAN's split-off energies were typically 5% under the measured ones (in Carrier and Wei, arXiv:cond-mat/0403409), while its gaps are usually too narrow, and its spin splittings have had only one test against measurement (Sakano et al., arXiv:1205.3005)."}, "notes": ["The bands, and so the gap, were made self-consistent with spin–orbit coupling, with no atom moved.", "The crystal has an inversion, which with time reversal keeps every level twofold, so no band's spins are split.", "Coordinates of k are in the reciprocal axes of the conventional cell.", "The remaining notes are on the crystal's structure and ground state.", "The gap in r²SCAN+rVV10 is typically 20 to 30% too narrow, by our tests."], "structure": {"cell": {"a": 4.527, "b": 4.672, "c": 16.687}, "sites": [["Na", "2a", 0, 0, 0], ["Ca", "2c", 0.5, 0.5, 0], ["Ca", "4j", 0.5, 0, 0.174], ["Sb", "4j", 0.5, 0, 0.3636], ["H", "2b", 0, 0.5, 0.5]], "relaxed_in": "r²SCAN+rVV10", "starting_structure": "a calculated one from the Alexandria database"}, "values": {"r²SCAN_gap_without_the_coupling_eV": 1.29, "r²SCAN_gap_with_the_coupling_eV": 1.2, "valence_top_at": "Γ", "conduction_bottom_at": "zone-boundary point k = (0.5, 0.5, 0)", "valence_spin_splitting_meV": 0, "valence_spin_splitting_coefficient_α_eV_Å": 0, "conduction_spin_splitting_meV": 0, "conduction_spin_splitting_coefficient_α_eV_Å": 0}, "ground_state": {"method": "r²SCAN+rVV10", "program": "dft", "energy_above_hull_meV_per_atom": 3, "magnetic_order": "none"}, "notes_on_the_results": {"notes": ["Without the coupling, neither edge is a threefold level that lies clear of the other bands, so no split-off energy is given."]}, "run_times": {"this_property": ["r²SCAN single point, 2 runs (7 atoms): 10 s (64 k-points) and 20 s (240 k-points) on 4 vCPUs (Intel Xeon).", "r²SCAN single point with band energies, 2 runs (7 atoms, 64 k-points): 9 s (bands at 23 k-points) and 18 s (bands at 74 k-points) on 4 vCPUs (Intel Xeon).", "r²SCAN+SOC single point with band energies (7 atoms, 64 k-points, with a search for the band edges over many further k-points): 8 s on 16 vCPUs (Intel Xeon).", "Together these used 5.9 vCPU-minutes."]}}